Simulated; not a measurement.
{"formula": "TbB2C2", "space_group": "P4/mbm", "property": "plasma frequency and Fermi velocity", "method": {"name": "r²SCAN", "program": "Our DFT code and BoltzTraP2 26.3.1", "known_error": "In our tests on 28 metals, its plasma frequencies missed the measured ones by 13% in the median and were mostly too high, most of all in the magnets Fe and FeSn, at 1.7 and 2.6 times the measured."}, "notes": ["BoltzTraP2 interpolated the bands from 195 irreducible k-points. The sums over the Fermi surface are at 300 K, without spin–orbit coupling. The plasma frequency is Drude's, unscreened. All electrons are taken to have one mean free path λ, which isn't calculated. Correlations that make electrons heavier are left out.", "The remaining notes are on the crystal's structure and ground state.", "Tb is calculated as trivalent, with its 4f electrons held in the core, so their moment and levels are left out. Its PAW file is pslibrary's, regenerated with an added f projector that was set by agreement with VASP."], "values": {"plasma_frequency_eV": 5.28, "rms_fermi_velocity_1e5_m_per_s": 7.86, "resistivity_times_mean_free_path_1e-16_ohm_m2": 15.0, "lowest_plasma_frequency_eV": 5.23, "highest_plasma_frequency_eV": 5.3, "resistivity_times_mean_free_path_along_best_axis_1e-16_ohm_m2": 14.0, "resistivity_times_mean_free_path_along_worst_axis_1e-16_ohm_m2": 15.5}, "structure": {"cell": {"a": 5.339, "c": 3.598}, "sites": [["Tb", "2a", 0, 0, 0], ["B", "4h", 0.1366, 0.6366, 0.5], ["C", "4h", 0.3381, 0.8381, 0.5]], "relaxed_in": "r²SCAN", "starting_structure": "a measured one from the Crystallography Open Database"}, "ground_state": {"method": "r²SCAN", "program": "our DFT code", "energy_above_hull_meV_per_atom": 0, "magnetic_order_without_4f_moments": "none"}, "notes_on_the_results": {"notes": ["The plasma frequency is 5.30 eV in the ab plane and 5.23 along c, with a root mean square of 5.28.", "The resistivity times λ is 15.5 × 10⁻¹⁶ Ω m² in the ab plane and 14.0 along c, with a harmonic mean of 15.0."]}, "run_times": {"this_property": ["Our DFT code, r²SCAN single point with band energies (10 atoms, 432 k-points, bands at 80 k-points): 10 s on 4 vCPUs (AMD EPYC).", "Our DFT code, r²SCAN single point with band energies, 2 runs (10 atoms, 432 k-points): 6 s (bands at 195 k-points) and 6 s (bands at 320 k-points) on 16 vCPUs (AMD EPYC).", "BoltzTraP2, band interpolation and Boltzmann transport, 2 runs (10 atoms, 2 bands): 7 s (80 irreducible k-points) and 7 s (195 irreducible k-points) on 4 vCPUs.", "Together these used 4.8 vCPU-minutes."]}}